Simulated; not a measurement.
{"material": "amorphous Nb₀.₈Ta₀.₂O₂.₅ on 4H-SiC", "family": "amorphous insulators on GaN and silicon carbide", "design": {"channel": "4H-SiC", "host": "Nb", "guest": "Ta", "share": 0.2, "nitrogen": 0}, "what": "band alignment of amorphous Nb₀.₈Ta₀.₂O₂.₅ on 4H-SiC(0001)", "method": "The line-up is the mean of 10 stacks in r²SCAN, and the insulator's edges are the median of 6 vibrating cells in dielectric-dependent PBE0. All were quenched with the learned potential PET-MAD. The channel's edges are HSE06's, with spin–orbit coupling. The code is our DFT code, but for the channel's lattice and spin–orbit shift and the permittivity, which are VASP's. The interfaces are abrupt, with no interlayer. A stack has a gap if r²SCAN gives it over 0.3 eV at its one k-point. The others are averaged in, and the barriers are unsound if they are the majority. The optical permittivity is from r²SCAN in VASP.", "check_against_measurements": {"summary": "Barriers for holes were compared with 18 photoemission values from three groups, mostly of simple oxides on GaN. A change of insulator within one group's values was 0.63 eV off, against 1.03 eV for predicting no change, but among the metal oxides alone it was hardly better than predicting no change. Barriers for electrons failed the same check (1.6 eV off, no better than no change), and oxynitrides, the interface's own dipole and the other properties are unchecked.", "properties": {"barrier for holes": {"bar": "missed, with an error in a change of 0.63 eV, where 0.5 was allowed and predicting no change gives 1.03", "least_change_taken_as_resolved": "0.65 eV"}}, "failed": {"barrier for electrons": "an error in a change of 1.63 eV, against a bar of 0.50 and 1.60 for predicting no change"}}, "known_limit": "Against 12 measured cases on GaN and SiC, ten of this method's conduction edges were within about 0.8 eV, as often high as low. MgO's was about 3 eV too low, and that of an oxide of Al and Ti 1.5 eV too high. So a change in the barrier for electrons between insulators was no better than predicting none.", "caveats": ["By our own rule, a cell is partly crystallised if its cations' strongest Bragg peak is over half a perfect crystal's. Glassy ones have 0.15 to 0.4 of it, and some lie between.", "The hybrid's gaps of these glasses can miss those of real films by about 2 eV either way. Silica's is 9.9 eV against a measured 8.9 (Afanas'ev and Stesmans, 2000), and MgO's barriers on GaN are 2.3 eV for holes and 0.1 for electrons, against a measured 1.2 and 2.8 (Supardan and colleagues, 2019)."], "percent_of_stacks_with_a_gap": 100.0, "channel_gap_ev": 3.137, "values": {"electron_barrier_ev": -0.155, "hole_barrier_ev": 2.146, "insulator_gap_ev": 5.128}, "standard_errors_of_sampling": {"electron_barrier_ev": 0.114, "hole_barrier_ev": 0.114, "insulator_gap_ev": 0.189}, "partly_crystallised_but_counted_with_the_rest": {"stacks": "0 of 10", "cells_of_the_glass": "0 of 6"}, "definitions": "The barrier for holes is the channel's valence edge less the insulator's, and that for electrons is the insulator's conduction edge less the channel's. By our own rule, the glass's valence edge passes over one filled level for every 20 anions, which in oxides usually puts it 0.2 to 0.7 eV under the highest, and with nitrogen can put it further. Its conduction edge passes over up to as many empty levels that are spread over fewer than ten atoms.", "run_times": ["r²SCAN and HSE06 on the channel's crystal in our DFT code (8 atoms): 8 s on 16 vCPUs (Intel Xeon).", "melt, quench and vibrations of the glass with PET-MAD, 6 runs (105 atoms): 850 to 2,890 s each on 4 vCPUs (AMD EPYC, Intel Xeon).", "r²SCAN relaxation of the glass in our DFT code, 6 runs (105 atoms): 214 to 764 s each on 16 vCPUs (AMD EPYC, Intel Xeon).", "levels of the glass in our DFT code, once with HSE06 and twice with dielectric-dependent PBE0, 6 runs (105 atoms): 308 to 757 s each on 16 vCPUs (AMD EPYC, Intel Xeon).", "melt and quench of the insulator on the channel with PET-MAD, 10 runs (271 atoms): 1,265 to 3,935 s each on 16 vCPUs (AMD EPYC).", "r²SCAN relaxation of the stack in our DFT code, 10 runs (367 atoms): 213 to 912 s each on 16 vCPUs (AMD EPYC, Intel Xeon)."]}